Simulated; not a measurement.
{"formula": "Mg2IrGe2", "space_group": "C2/m", "property": "electric field gradients and quadrupole couplings", "method": {"name": "r²SCAN", "program": "dft", "known_error": "These runs use's own PAW data, which differ from the ground state's."}, "notes": ["The gradients are for atoms at rest. Vzz is the tensor's principal value of largest size. A coupling is the size of eQVzz/h, for the isotope's tabulated quadrupole moment Q (Stone, IAEA, INDC(NDS)-0833, 2021). A site's number counts its element's sites in the structure's order.", "Spin–orbit coupling is left out, which can move the gradients at and beside Ir. In our tests it moved some heavy elements' by next to nothing, and Bi's in Bi₂Se₃ by over half."], "caution": "Some of these results are doubtful; see the notes after them.", "values": {"sites": {"Mg1": {"Vzz_1e21_V_per_m2": -2.04, "asymmetry": 0.8, "isotope": "25Mg", "quadrupole_coupling_size_MHz": 9.83, "highest_NQR_line_MHz": 2.69}, "Mg2": {"Vzz_1e21_V_per_m2": 0.39, "asymmetry": 0.68, "isotope": "25Mg", "quadrupole_coupling_size_MHz": 1.89, "highest_NQR_line_MHz": 0.529}, "Ir": {"Vzz_1e21_V_per_m2": -15.3, "asymmetry": 0.5, "Vzz_axis": "at 59° to its shortest bond (to Ge)", "isotope": "191Ir", "quadrupole_coupling_size_MHz": 301, "highest_NQR_line_MHz": 157}, "Ge1": {"Vzz_1e21_V_per_m2": -9.09, "asymmetry": 0.51, "isotope": "73Ge", "quadrupole_coupling_size_MHz": 43.1, "highest_NQR_line_MHz": 7.02}, "Ge2": {"Vzz_1e21_V_per_m2": -8.79, "asymmetry": 0.1, "isotope": "73Ge", "quadrupole_coupling_size_MHz": 41.6, "highest_NQR_line_MHz": 6.93}}}, "structure": {"cell": {"a": 9.658, "b": 4.069, "c": 10.046, "beta": 114.8}, "sites": [["Mg", "4i", 0.0014, 0, 0.1782], ["Mg", "4i", 0.1925, 0, 0.6203], ["Ir", "4i", 0.2831, 0, 0.1681], ["Ge", "4i", 0.3524, 0, 0.9496], ["Ge", "4i", 0.4733, 0, 0.6115]], "relaxed_in": "r²SCAN", "starting_structure": "a calculated one from the Alexandria database"}, "ground_state": {"method": "r²SCAN", "program": "dft", "energy_above_hull_meV_per_atom": 27, "magnetic_order": "none"}, "notes_on_the_results": {"notes": ["By Löwdin's projections in the DFT code, Ir's d orbitals hold 8.38 electrons, and dxy + dx²−y² − (dxz + dyz)/2 − dz² is +0.06, with z along the axis of Vzz. These counts move charge from anions to cations, so they compare only between sites with like neighbours, and to about 0.03 electron. A positive imbalance makes Vzz more positive, but uneven p orbitals, which aren't counted, often outweigh it.", "The gradient at Ir is less sure than the known error says.", "At Mg1, Mg2, Ge1 and Ge2, a coarser mesh of k-points may change the gradient by up to a quarter, or by 0.04 × 10²¹ V/m² where it is small.", "Where the asymmetry is near 1, Vzz's sign and axis say little."]}, "run_times": {"this_property": ["r²SCAN single point with electric field gradients (10 atoms, 2,304 k-points): 74 s on 16 vCPUs (Intel Xeon).", "r²SCAN single point with electric field gradients on a coarser k-mesh as a check (10 atoms, 1,024 k-points): 2.6 min on 4 vCPUs (Intel Xeon).", "r²SCAN single point (10 atoms, 540 k-points): 15 s on 16 vCPUs (AMD EPYC).", "Together these used 34 vCPU-minutes."]}}